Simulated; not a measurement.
{"formula": "Ag2GeS3", "space_group": "Imm2", "property": "refractive index and optical absorption", "method": {"name": "r²SCAN by independent particles, moved to HSE06's gap, without excitons, local fields, phonons or spin–orbit coupling", "program": "dft", "known_error": "In our tests on 54 crystals with direct gaps over 1.2 eV, it missed the refractive index measured below the gap by 3% on average, while Abbe numbers were about a quarter too high, and absorption near the edge was often only half the measured."}, "notes": ["The onsets share the error of HSE06's gap. In our tests on 80 compounds of Cu or Ag, HSE06 missed the measured gap by 0.35 eV on average, and was usually too narrow.", "The remaining notes are on the crystal's structure and ground state.", "r²SCAN puts Cu's and Ag's filled d levels too high, so such a compound's gap is typically 0.6 to 1.1 eV too narrow, and can close."], "caution": "Some of these results are doubtful; see the notes after them.", "values": {"refractive_index_at_long_wavelengths": 2.73, "electronic_permittivity": 7.46, "refractive_index_at_589_nm": 2.77, "refractive_index_at_589_nm_by_polarisation": {"along a": 2.31, "along b": 2.86, "along c": 3.09}, "birefringence_at_long_wavelengths": 0.083, "birefringence_at_589_nm": 0.774, "abbe_number": null, "onset_of_direct_absorption_at_1_per_μm_eV": 0.89, "onset_above_band_gap_eV": 0.1, "onset_of_direct_absorption_at_10_per_μm_eV": 1.95, "direct_absorption_at_589_nm_per_μm": 11, "efficiency_of_an_ideal_solar_cell_0.5_μm_thick_by_direct_absorption_percent": 23.8}, "structure": {"cell": {"a": 3.761, "b": 11.754, "c": 6.039}, "sites": [["Ag", "4d", 0, 0.342, 0], ["Ge", "2a", 0, 0, 0.028], ["S", "2b", 0, 0.5, 0.2902], ["S", "4d", 0, 0.1575, 0.2161]], "relaxed_in": "r²SCAN", "starting_structure": "a calculated one from the Alexandria database"}, "ground_state": {"method": "r²SCAN", "program": "dft", "energy_above_hull_meV_per_atom": 28, "magnetic_order": "none"}, "notes_on_the_results": {"notes": ["Every transition is moved up by 0.62 eV, which makes the least direct gap 0.88 eV, as in HSE06. The band gap in HSE06 is 0.80 eV, and without phonons nothing is absorbed between the two.", "The transition across r²SCAN's least direct gap, at Γ, is allowed: its Kane energy 2|p|²/m is 1.08 eV, as a mean over polarisations (3.2 along a, 0.00 along b and 0.00 along c).", "Some polarisation reaches 1 per μm at 0.88 eV, and at 1.32 eV all of them do, a spread of 0.44 eV. By axis, it is first reached at 0.88 eV along a, 1.31 eV along b and 1.32 eV along c.", "Up to 8 eV, the mean ε₂, smoothed, has 5 peaks, of which the lowest in energy and the most prominent are 1.8 at 1.3 eV, 3.7 at 3.3 eV, 7.9 at 5.8 eV and 6.8 at 7.0 eV.", "Light of 589 nm lies above the direct gap, so the index there is the real part of a complex one, which we haven't tested and which can change fast with the wavelength. The mean index doesn't rise from 656 nm to 486, where it is 3.02 and 2.65, so it has no Abbe number.", "Sunlight (AM1.5G) offers 54.8 mA/cm² above the band gap of 0.80 eV, of which a film 500 nm thick on a mirror, with no reflection at its front, absorbs 50.6 by direct transitions. With only the radiative loss of a perfect absorber with that gap, a film's efficiency would be 23.8%. That is as uncertain as the absorption near the edge.", "The shift exceeds the gap that it corrects, so the strength of the absorption near the edge is uncertain.", "The remaining notes are on the crystal's structure and ground state.", "The crystal lies 28 meV per atom above another structure of this formula, one from our own calculations in space group Cc.", "Another structure of this formula, one from the Materials Project in space group Cmc2_1, lies 22 meV per atom below the crystal."]}, "run_times": {"this_property": ["HSE06 single point with band energies, 2 runs (6 atoms, 135 k-points, bands at 4 k-points): 27 to 44 s each on 16 vCPUs.", "HSE06 single point (6 atoms, 135 k-points): 37 s on 16 vCPUs (AMD EPYC).", "r²SCAN single point with independent-particle optics, 2 runs (6 atoms, 240 k-points): 16 s (1 k-point for the optics, 9 empty bands) and 9.6 min (26 empty bands) on 4 vCPUs (AMD EPYC).", "Together these used 68 vCPU-minutes."]}}